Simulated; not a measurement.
{"formula": "CuNb2O6", "space_group": "Pbcn", "property": "surface energy and band edges", "of": {"face": "(0 1 0)", "termination": "4 O, with 2 O at 0.20 Å beneath it as cut"}, "method": {"name": "r²SCAN on a slab", "program": "dft"}, "notes": ["The cut breaks 11.0 Nb–O (2.08 to 2.29 Å) and 5.5 Cu–O (1.94 Å) bonds per nm², for the two new faces together.", "The slab is bare and stoichiometric. A learned potential (PET-OMat) chose its cut and starting positions, from which r²SCAN relaxed it, with its middle held.", "The remaining notes are on the crystal's structure and ground state.", "r²SCAN can choose the wrong magnetic order, or give one to a crystal that really has none."], "caution": "Some of these results are doubtful; see the notes after them.", "values": {"surface_energy_J_per_m2": null, "ionisation_energy_eV": null, "electron_affinity_eV": null}, "structure": {"cell": {"a": 14.133, "b": 5.605, "c": 5.138}, "sites": [["Cu", "4c", 0, 0.1694, 0.25], ["Nb", "8d", 0.1594, 0.3151, 0.7106], ["O", "8d", 0.0843, 0.09, 0.8449], ["O", "8d", 0.0919, 0.399, 0.3918], ["O", "8d", 0.2408, 0.3687, 0.0366]], "relaxed_in": "r²SCAN", "starting_structure": "a measured one from the Crystallography Open Database", "slab": {"atoms": 108, "thickness_A": 16.8, "surface_cell": {"a": 5.14, "b": 14.13, "gamma": 90.0}}}, "ground_state": {"method": "r²SCAN", "program": "dft", "energy_above_hull_meV_per_atom": 6, "magnetic_order": "antiferromagnetic"}, "notes_on_the_results": {"notes": ["The slab, or the cell that it's set against, may not have kept the crystal's state of spins and orbitals. So its figures are unreliable, and none is given as a value.", "The remaining notes are on the crystal's structure and ground state.", "Without a U, the gap in r²SCAN of a compound with moments on an open d shell can be several times too narrow."], "on_the_method": {"known_error": "None applies, since it gives no value."}}, "run_times": {"this_property": ["The learned potential PET-OMat, first guess at the structure, which DFT may not use (36 atoms): 11 s on 4 vCPUs (Intel Xeon).", "The learned potential PET-OMat, screening and relaxations of candidate slabs, 4 runs: from 3.1 min (at most 96 atoms, 1 face) to 15 min (at most 200 atoms, 9 faces) on 16 vCPUs (AMD EPYC), summing to 28 min.", "r²SCAN relaxation in a fixed cell, 8 runs (spin-polarised, cell with vacuum): from 3.2 min (36 atoms, 12 k-points, 10 steps) to 83 min (108 atoms, 10 k-points, 11 steps) on 16 vCPUs (AMD EPYC), summing to 4.7 h.", "r²SCAN relaxation in a fixed cell (108 atoms, 24 k-points, spin-polarised, cell with vacuum, 10 steps): 2.6 h on 32 vCPUs (AMD EPYC).", "r²SCAN single point, 14 runs (spin-polarised): from 41 s (36 atoms, 32 k-points) to 81 min (72 atoms, 44 k-points, cell with vacuum) on 16 vCPUs (AMD EPYC), summing to 2.4 h.", "r²SCAN single point (108 atoms, 44 k-points, spin-polarised, cell with vacuum): 44 min on 32 vCPUs (AMD EPYC).", "r²SCAN single point with band energies, 3 runs (spin-polarised, cell with vacuum): from 17 min (72 atoms, 16 k-points, bands at 38 k-points) to 48 min (108 atoms, 12 k-points, bands at 22 k-points) on 16 vCPUs (AMD EPYC), summing to 87 min.", "r²SCAN single point with band energies (36 atoms, 18 k-points, bands at 1 k-point, spin-polarised): 63 s on 4 vCPUs (AMD EPYC).", "HSE06 single point with band energies (36 atoms, 18 k-points, bands at 2 k-points, spin-polarised): 12 min on 16 vCPUs (AMD EPYC).", "HSE06 single point, 2 runs (spin-polarised, cell with vacuum): 13 min (36 atoms, 9 k-points) and 57 min (72 atoms, 3 k-points) on 16 vCPUs (AMD EPYC).", "HSE06 single point (72 atoms, 8 k-points, spin-polarised, cell with vacuum): 6.7 h on 32 vCPUs (AMD EPYC).", "r²SCAN relaxation in a fixed cell, with its SCF unconverged (108 atoms, 24 k-points, spin-polarised, cell with vacuum): 52 min on 32 vCPUs (AMD EPYC).", "r²SCAN relaxation in a fixed cell, out of memory (108 atoms, 24 k-points, spin-polarised, cell with vacuum): 11 s on 32 vCPUs (AMD EPYC).", "Together these used 516 vCPU-hours.", "These runs were for 4 cuts of its faces together."]}}